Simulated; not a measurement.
{"material": "amorphous Sn₄₄Zn₃₀Si₁₄In₁₂ oxide", "nominal_atomic_percent": {"In": 4.55, "O": 62.12, "Si": 5.3, "Sn": 16.67, "Zn": 11.36}, "how_its_cells_were_made": "The learned potential PET-MAD-S 1.6 cooled 6 melts of about 99 atoms (starting temperature 3200 to 3700 K) at 70 to 81 K/ps, with its pressure corrected to DFT's, to 45% of their starting temperature, and then to 300 K in a few ps. VASP, in r²SCAN+rVV10 without spin, then relaxed each glass's atoms and volume at 0 K. Springs kept the hot anions from pairing. So fast a quench leaves more disorder than a real glass has, and the composition may really crystallise or unmix.", "cell": "Number 3 of 6. One cell's values scatter about the glass's.", "atoms_in_the_cell": {"In": 6, "O": 62, "Si": 5, "Sn": 16, "Zn": 11}, "structure": {"method": "A learned potential's quench, last relaxed in r²SCAN+rVV10 by our DFT code.", "cubic_cell_side_angstrom": 10.783, "positions_angstrom": {"In": [[4.43, 5.27, 10.3], [1.65, 6.68, 10.69], [8.57, 3.18, 8.37], [1.53, 10.31, 4.41], [0.32, 2.21, 10.59], [3.48, 3.15, 4.97]], "O": [[9.41, 9.66, 10.55], [0.51, 5.68, 1.43], [6.52, 10.68, 10.5], [8.28, 6.21, 8.59], [5.02, 0.48, 3.59], [0.42, 4.28, 5.06], [5.23, 4.52, 4.49], [7.32, 9.12, 8.62], [8.31, 5.28, 1.3], [7.29, 1.4, 4.53], [10.47, 2.82, 7.24], [5.58, 3.84, 0.45], [7.48, 4.08, 3.49], [5.24, 2.66, 6.29], [10.01, 8.84, 8.21], [3.71, 3.38, 2.83], [6.7, 3.97, 8.11], [10.1, 1.04, 1.24], [9.86, 3.54, 2.41], [1.84, 10.44, 0.1], [8.25, 1.12, 7.32], [4.09, 1.2, 0.5], [2.68, 10.26, 2.61], [2.35, 2.54, 6.66], [8.61, 4.09, 6.13], [1.48, 7.92, 6.52], [1.45, 2.69, 1.53], [5.9, 6.15, 2.25], [1.93, 10.45, 8.14], [10.34, 6.88, 10.04], [6.4, 2.1, 2.1], [2.35, 4.85, 9.94], [1.98, 8.14, 9.26], [9.29, 8.14, 2.1], [10.1, 3.82, 9.67], [1.88, 2.18, 9.14], [4.48, 7.8, 4.01], [3.11, 5.14, 5.8], [10.07, 0.08, 3.55], [1.69, 6.24, 3.71], [5.35, 6.89, 9.45], [7.87, 1.96, 9.98], [0.33, 8.57, 4.27], [10.02, 6.65, 6.2], [7.19, 8.06, 0.28], [4.33, 9.76, 8.79], [10.42, 0.7, 9.06], [1.03, 5.32, 7.57], [9.83, 2.18, 4.81], [3.15, 10.0, 5.73], [5.15, 1.87, 8.89], [1.81, 1.61, 4.0], [4.27, 4.27, 8.25], [1.42, 8.27, 1.43], [4.34, 7.41, 6.96], [0.1, 10.76, 6.12], [6.63, 6.29, 6.05], [3.31, 5.96, 1.2], [4.03, 8.79, 0.81], [8.56, 9.33, 5.62], [9.31, 5.94, 3.63], [7.37, 10.42, 2.52]], "Si": [[6.52, 0.86, 3.18], [10.08, 3.45, 5.78], [8.78, 4.66, 2.73], [2.56, 9.45, 1.22], [5.36, 3.09, 7.84]], "Sn": [[8.86, 0.47, 5.42], [9.19, 10.12, 1.84], [0.16, 7.17, 2.81], [5.61, 8.87, 10.03], [5.65, 4.17, 2.49], [8.62, 7.88, 9.63], [1.28, 6.03, 5.67], [5.93, 1.83, 0.05], [0.59, 9.62, 9.5], [3.08, 8.83, 7.45], [2.29, 3.95, 8.18], [4.76, 6.34, 5.34], [8.17, 0.13, 9.13], [0.09, 1.96, 2.96], [0.96, 1.26, 7.46], [10.33, 8.64, 6.2]], "Zn": [[6.43, 6.2, 7.97], [10.17, 5.97, 8.2], [8.36, 6.04, 5.39], [3.43, 0.64, 9.53], [4.43, 9.66, 4.33], [3.16, 1.55, 2.15], [9.85, 5.15, 0.2], [7.55, 7.03, 1.84], [6.84, 3.36, 5.29], [2.11, 4.6, 2.11], [4.31, 7.27, 2.18]]}}, "density": {"method": "The volume that VASP's r²SCAN+rVV10 gave after the learned potential's quench.", "known_error": "It was 4% from the measured density (root mean square) in 45 oxide glasses and dense films.", "g_per_cm3": 5.88}, "thermal_conductivity": {"method": "Calculated by the harmonic theory of Allen and Feldman, in r²SCAN+rVV10 without spin, by our plane-wave PAW DFT code. That relaxed the cell's atoms again at its volume, to 0.003 eV/Å, and found its force constants by perturbation theory, at 500 eV and Γ. They were interpolated to 4×4×4 wavevectors, with the long-ranged forces of the Born charges. A mode's diffusivity sums its couplings to the others by the heat flux, and we gave that sum's delta function a Gaussian's standard deviation of 1.1 meV, which is four spacings of the lower half of the modes. The modes have Bose–Einstein statistics, and the structure is frozen at every temperature. Anharmonicity, the long free paths of sound waves, any electrons' heat and a film's interfaces are left out.", "known_error": "It usually reads low, and it failed its check on films. For about 55 bulk oxide glasses at room temperature, it gave a median 0.8 of the measured value, and 0.65 to 1.1 for eight in ten. About a quarter of those were measured as diffusivities, which we multiplied by our own heat capacities. For 19 oxide and nitride films the median was 0.8 too, but that range was 0.5 to 1.6, and it predicted the changes between one laboratory's films no better than assuming none. In–Zn and In–Ga–Zn oxides read 0.45 to 0.75, and no oxide of Hf or Zr could be checked. Other temperatures are nearly unchecked, and the cold values can be much lower still, as Si₃N₄'s was at 100 K.", "at_300_k_w_per_m_k": 0.749, "along_x_y_and_z_at_300_k_w_per_m_k": [0.726, 0.746, 0.775], "by_temperature_w_per_m_k": {"100 K": 0.425, "150 K": 0.557, "200 K": 0.646, "250 K": 0.707, "300 K": 0.749, "400 K": 0.801, "500 K": 0.829, "600 K": 0.846}}, "dielectric_response": {"method": "Perturbation theory in r²SCAN+rVV10 by our DFT code, on a shifted 2×2×2 mesh, with the ions' part from the harmonic modes at Γ. One soft mode can dominate that part in a cell.", "known_error": "These weren't themselves checked against measurements. In 356 oxide cells both constants were a median 2% above those of a method in VASP, whose static constant erred by about 25% against measured oxides. That one was 1.6 to 1.8 times too high for five of nine films with much La or Zr, and only 0.4 to 0.6 of the four highest measured constants, those of Nb₂O₅, SrTa₂O₆, LaLuO₃ and a bismuth borate.", "electronic_dielectric_constant": 3.95, "static_dielectric_constant": 12.3, "mean_born_charges_e": {"In": 3.3, "O": -2.01, "Si": 3.29, "Sn": 4.01, "Zn": 2.22}}, "run_times": ["r²SCAN+rVV10 relaxation, perturbation theory with a field and Allen–Feldman sums in our DFT code (100 atoms): 687 s on 16 vCPUs (AMD EPYC)."]}